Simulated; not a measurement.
{"formula": "Ta4CoC2", "space_group": "Cmcm", "property": "magnetic moments under pressure", "method": {"name": "r²SCAN, from cells of slightly less and more volume with the shape and atoms relaxed, at 0 K", "program": "dft", "known_error": "In our tests of r²SCAN on three strongly magnetic metals, the net moment's fall with pressure was within 12% of the measured one in two of them, but three times too small in YFe₂, and in 29 crystals whose d ln m/d ln V was 1 or more, another meta-GGA found no magnetic order in half, and typically differed by a factor of two in the rest."}, "notes": ["The values leave out spin–orbit coupling.", "The remaining notes are on the crystal's structure and ground state.", "r²SCAN puts the magnetic metals Cr, Fe and Co too low in energy beside many of their compounds, so one that has been made can seem unstable, most of all where that element is among its competing phases.", "r²SCAN can give a metal moments that are too large, or that the real one lacks, and can choose the wrong order."], "structure": {"cell": {"a": 3.154, "b": 10.547, "c": 11.117}, "sites": [["Ta", "4a", 0, 0, 0], ["Ta", "4c", 0, 0.428, 0.25], ["Ta", "8f", 0, 0.2695, 0.6114], ["Co", "4c", 0, 0.109, 0.25], ["C", "8f", 0, 0.3642, 0.0622]], "relaxed_in": "r²SCAN", "starting_structure": "a calculated one from the Alexandria database"}, "values": {"log_moment_slope_with_log_volume": 3.64, "hydrostatic_bulk_modulus_GPa": 268}, "ground_state": {"method": "r²SCAN", "program": "dft", "energy_above_hull_meV_per_atom": 45, "magnetic_order": "antiferromagnetic"}, "notes_on_the_results": {"notes": ["With 2% less and more volume (steps of 0.02 in ln V), and the shape and atoms relaxed, in the same magnetic order, the pressure changes by +5.58 and −5.13 GPa, which is a bulk modulus of 268 GPa. Each 1% of volume changes a by 0.32%, b by 0.34% and c by 0.34%.", "The integral of the spin density's size, which is 0.21 μB per atom, changes by −7.49% when squeezed and by +7.07% when stretched, so d ln m/d ln V is 3.64."]}, "run_times": {"this_property": ["r²SCAN relaxation in a fixed cell, 7 runs (56 atoms, 120 k-points, spin-polarised): from 5.2 min (3 steps) to 10 min (4 steps) on 16 vCPUs (Intel Xeon), summing to 47 min."]}}